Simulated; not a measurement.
{"film": "amorphous SnO₂", "defect": "one H in an oxygen vacancy", "series": "Single H atoms in oxygen vacancies in amorphous SnO₂, from site to site", "method": "Plane-wave PAW DFT in our DFT code, at the one k-point (¼, ¼, ¼) and at the film's own fixed lattice. r²SCAN found the structures, with the middle of a smooth cutoff at 330 eV in the searches and then at 540 eV. HSE06, DD-PBE0 and HISS are single points at those structures, at 510 eV. DD-PBE0 has 1/ε∞ = 0.259 of exact exchange, by the film's calculated ε∞, and HISS is a double range-separated hybrid. An even number of electrons was relaxed without spin, and then tested for a lower magnetic state in r²SCAN, but in the hybrids only at saddles with a narrow gap. \"HSE06, relaxed\" is no single point, but has each structure converged again in HSE06. At each charge DFT relaxed starting structures about the site, and for a full shell that stayed there a learned potential proposed more. The lowest form at the site was taken, which needn't be the lowest in the cell. Where hops were searched, it then settled, step by step, into any lower minimum that it reaches with its electrons kept, either over less than 0.2 eV or, if that minimum is no hop away, by a way no higher than its lowest hop. Values are for the settled form unless they say otherwise. Only forms with the H on metal were searched, and a hydroxyl beside trapped electrons may lie lower, as one did by 1.1 eV in r²SCAN in a cell of amorphous SnO₂. Further electrons count as the defect's if a metal within 4.2 Å of the H has a good share of them, so their trap may be a new bond beside it. Some starts at −1 moved metals, an O or the H by 1 to 3 Å to make room for one, and how fast such a form arises is unknown. The learned potential followed up only the first round of those starts, and only where that gave a new or lower form. A formation energy has the Fermi level at the conduction edge, counts O from ½O₂ and H from ½H₂ at rest, and has Kumagai and Oba's correction for a charge's images. A level (q/q′) is the Fermi level at which those charges tie. Levels are counted from the same method's conduction edge in the perfect cell, with its atoms at rest, so a negative one is in the gap and a positive one in the band. That edge is at Γ, from a 2×2×2 mesh. Electrons that spread over more than a quarter of the atoms are the band's, and give no value. Atoms' shares and charges, lengths and harmonic wavenumbers are r²SCAN's. A free energy adds the ideal gas and three modes for each atom that comes or goes, and no other change in the film's vibrations or edges. To see whether the glass itself had relaxed, each full shell's form was undone, with any missing O put back in the best of up to 25 holes. A form one hop away wasn't, and may include such a gain. It's the end of one of the lowest few hops, and others may end lower. A metal counts as bonded to O and to H within 2.6 and 2.35 Å for Sn. A bond to O is broken or made if it passes that by 0.15 Å on both sides. Coordinates are in Å from the O, the vacant site, the H or the middle of two H.", "film's_making": "The film is modelled by 6 cubic and periodic cells of 156 atoms, with no surface and no hydrogen of their own. They're fully oxidised (Sn at +4), so no cation dopes them, and they have no carriers. A learned potential cooled each from a melt, at 30 K/ps from 1,900 to 700 K, at no pressure. r²SCAN relaxed the cells to zero pressure, though a cube keeps a shear stress, mostly of 1 to 2 GPa, and aged them: it put a vacancy (neutral, and +2) or a proton at each O, or a hydride beside each metal atom, relaxed, undid that and relaxed again, and kept forms that were over 0.04 eV lower with no O–O or metal–metal bond. A wider search can still find lower ones. A sputtered or ALD film isn't made so, and its structure may differ.", "known_errors": "A random sample of defects was repeated, across some tens of amorphous oxides of In or Sn with various other cations. At the same structures, 34 r²SCAN levels differed in VASP by 0.03 eV, and 70 formation energies by 0.05 (root mean squares; 2 and 4% of the gap). From each method's conduction edge, 136 levels lay on average 0.53 eV higher in r²SCAN than in the RPA with G₀W₀'s edge, and 0.38 higher in HSE06 (20 and 14% of G₀W₀'s gap). DD-PBE0's and HISS's differed from the RPA's by 2 and 4% of it (root mean squares), though their gaps are 19 and 23% wider. None of those was a one-electron level, or that of a hydroxyl's own search. The following tests are of the same methods in amorphous In–Ga–Zn oxides, and not in this film. At 34 sites r²SCAN's search was repeated with twice the effort and another seed. Of their 60 forms, 49 kept their energy within 0.05 eV. Seven came out lower, by up to 0.4 eV (about 30% of r²SCAN's gap), and four higher, by up to 0.75. Forms in five compositions were relaxed again in cells eight times as large, in r²SCAN at the lower cutoff and with no new search. Some bare vacancies then gave their electrons to the band, and fell by 0.4 to 1.5 eV (30% of r²SCAN's gap or more), so the small cell can hold forms that a film wouldn't. They were all three neutral ones whose filled level lay within 0.3 eV of the conduction edge, three of 13 from there to 0.7, and seven of nine at +1 within 0.6, but none of 13 deeper forms. With electrons kept at the defect, 39 levels moved by 0.05 eV (root mean square; 4% of that gap), and 81 formation energies by 0.06, but 20 others, in which more than five atoms move over 0.5 Å, by 0.18 (15%). Those tests were made before starts that rearrange the film were added at −1. With about twice the starts, that form's energy then stayed within 0.05 eV at 11 of 16 sites, fell at two, by up to 0.7 eV (about half of r²SCAN's gap), and rose at three, by up to 0.5. In cells eight times as large, 20 forms with two electrons trapped beside one H were relaxed again too. Five of the nine whose filled level lay over r²SCAN's conduction edge or within 0.3 eV of it gave them to the band, but none of 11 deeper ones. With their electrons kept, their levels moved by 0.05 eV (root mean square; 3% of r²SCAN's gap).", "lab_check": "Nothing that this method gives for defects in this film has been checked against measurements. Against six measured amorphous oxides with Sn or Mg, HSE06's gaps were on average 31% too narrow, and HISS's and DD-PBE0's 12 and 15% off (root mean squares). What follows is of the same method in oxides of In, Ga and Zn alone. We found no measured thermodynamic level or formation energy of this defect in an amorphous film, so those and their trends with composition are unchecked. In crystalline ZnO, r²SCAN makes H on an O site a shallow donor, as is observed. Five of hydrogen's harmonic wavenumbers in crystalline ZnO and In₂O₃ were 5.3% from measured ones in r²SCAN (root mean square, with the stretches' anharmonicity taken out), which just misses our bar of 5%. This defect's two were 8% low and 5% high. HSE06's gap of amorphous InGaZnO₄ is 21% under measured ones, and DD-PBE0's and HISS's are 8 to 9% over.", "cell": {"atoms": "Sn52 O104", "side_Å": 12.75, "film's_density_g/cm³": 6.41}, "site": "cell 6, site 133 (Sn3), an O that was chosen at random, apart from its cell's others", "that_O_in_the_perfect_film": {"its_metals_(and_how_many_O_each_has)": "Sn at 2.02 Å (6 O), Sn at 2.03 Å (5 O), Sn at 2.14 Å (6 O)", "Bader_charge_e": -1.28, "electron's_potential_energy_over_the_mean_at_O_eV": -0.09, "atoms_within_3.5_Å_xyz": "O 0.00 0.00 0.00; Sn 0.52 1.58 -1.14; Sn -1.28 -1.43 -0.64; Sn 0.36 0.73 1.98; O 1.35 2.05 0.78; O 1.78 -0.72 1.90; O -2.69 0.09 -0.36; O -0.95 -2.44 1.07; O -1.60 1.19 2.08; O -1.17 2.60 -0.50; O -0.02 -1.99 -2.14; O -0.10 0.68 -2.89; O 2.51 1.71 -1.45; Sn -2.81 1.93 0.45"}, "cell's_gap_eV": {"r²SCAN": 1.06, "HSE06": 2.06, "DD-PBE0": 2.85, "HISS": 2.99, "HSE06, relaxed": 2.14}, "calculated_static_permittivity_in_the_correction": 13.4, "charges": [{"charge": "+1", "starting_structures": "25", "hydrogen_is": "H on metal", "hydrogen": [{"nearest_O_Å": 2.595, "its_metals": "Sn at 1.88 Å (5 O), Sn at 1.97 Å (4 O)", "Bader_charge_e": -0.46}], "from_the_chosen_site_Å": 0.38, "film's_change": {"furthest_move": "Sn by 0.25 Å"}, "atoms_within_3.5_Å_xyz": "H 0.00 0.00 0.00; Sn 0.50 1.61 -0.82; Sn -1.32 -1.41 -0.34; O 1.27 1.97 1.10; O 0.00 -1.91 -1.79; O -2.63 0.15 -0.03; O -0.11 0.75 -2.56; Sn 0.44 0.90 2.58; O -0.93 -2.23 1.42; O 1.70 -0.64 2.20; O -1.16 2.63 -0.15; O -1.52 1.17 2.39; O 2.49 1.80 -1.08; O 1.63 -3.06 0.12", "H's_wavenumbers_cm⁻¹": [1444, 954, 721], "formation_energy_eV": {"r²SCAN": 3.01, "HSE06": 2.96, "DD-PBE0": 3.32, "HISS": 3.58, "HSE06, relaxed": 3.03}, "of_which_the_images'_correction_in_r²SCAN_eV": 0.1, "a_lower_form_one_hop_away": {"hop": "from H on metal to a hydroxyl", "barrier_in_r²SCAN_eV": 1.26, "formation_energy_eV": {"r²SCAN": 2.59, "HSE06": 2.49, "DD-PBE0": 2.86, "HISS": 3.32}}, "to_add_for_a_free_energy_eV": {"for its O, against 0.2 bar of O₂": {"100 °C": -0.4}, "for its H, against 0.05 bar of H₂": {"100 °C": 0.31, "250 °C": 0.43}, "note": "Those two gases can't be in equilibrium together. In H₂, water sets a far lower potential for O, which wasn't calculated."}}, {"charge": "0", "starting_structures": "10, of which 6 gave electrons to the conduction band", "hydrogen_is": "H on metal", "hydrogen": [{"nearest_O_Å": 2.655, "its_metals": "Sn at 1.82 Å (5 O), Sn at 1.96 Å (4 O)", "Bader_charge_e": -0.4}], "trapped_electrons": {"of_the_highest_filled_level": "Sn with 4 O has 27% (and gains 0.58 e)"}, "from_the_chosen_site_Å": 0.32, "film's_change": {"furthest_move": "Sn by 1.92 Å", "move_over_0.5_Å": "1 Sn and 1 O", "bonds_broken": "3 Sn–O"}, "trapped_electrons'_Kohn–Sham_level_eV": {"r²SCAN": -0.91, "HSE06": -1.54, "DD-PBE0": -2.29, "HISS": -2.27, "HSE06, relaxed": -1.55}, "formation_energy_eV": {"r²SCAN": 5.0, "HSE06": 4.92, "DD-PBE0": 4.96, "HISS": 5.38, "HSE06, relaxed": 4.91}}, {"charge": "−1", "starting_structures": "68, of which 38 gave electrons to the conduction band and 1 went to another place or bonding", "hydrogen_is": "H on metal", "hydrogen": [{"nearest_O_Å": 2.617, "its_metals": "Sn at 1.85 Å (5 O), Sn at 1.92 Å (4 O)", "Bader_charge_e": -0.41}], "trapped_electrons": {"of_the_highest_filled_level": "Sn with 4 O has 19% (and gains 0.81 e), Sn with 5 O has 8% (and gains 0.29 e)", "closest_of_those_metals": "Sn–Sn at 2.75 Å, against 4.69 in the perfect film"}, "from_the_chosen_site_Å": 0.35, "film's_change": {"furthest_move": "Sn by 2.01 Å", "move_over_0.5_Å": "1 Sn and 1 O", "bonds_broken": "3 Sn–O"}, "atoms_within_3.5_Å_xyz": "H 0.00 0.00 0.00; Sn 0.50 1.58 -0.80; Sn -1.30 -1.36 -0.35; O 0.01 -1.89 -1.81; O 1.27 2.04 1.09; O -0.12 0.73 -2.56; O -2.66 0.17 -0.06; O -0.93 -2.24 1.37; O -1.14 2.66 0.01; O 1.80 -0.71 2.26; O -1.68 1.40 2.40; O 2.47 1.79 -1.11", "H's_wavenumbers_cm⁻¹": [1553, 952, 704], "trapped_electrons'_Kohn–Sham_level_eV": {"r²SCAN": -0.81, "HSE06": -1.47, "DD-PBE0": -2.21, "HISS": -2.13, "HSE06, relaxed": -1.56}, "formation_energy_eV": {"r²SCAN": 4.41, "HSE06": 4.04, "DD-PBE0": 3.72, "HISS": 4.03, "HSE06, relaxed": 3.98}, "of_which_the_images'_correction_in_r²SCAN_eV": 0.09, "to_add_for_a_free_energy_eV": {"for its O, against 0.2 bar of O₂": {"100 °C": -0.4}, "for its H, against 0.05 bar of H₂": {"100 °C": 0.32}, "note": "Those two gases can't be in equilibrium together. In H₂, water sets a far lower potential for O, which wasn't calculated."}}], "level_(+1/−1)_from_the_conduction_edge_eV": {"r²SCAN": 0.7, "HSE06": 0.54, "DD-PBE0": 0.2, "HISS": 0.22, "HSE06, relaxed": 0.47}, "that_level_with_the_lower_forms_one_hop_away_eV": {"r²SCAN": 0.91, "HSE06": 0.78, "DD-PBE0": 0.43, "HISS": 0.36}, "stable_charge_at_the_conduction_edge,_before_any_hop": {"r²SCAN": "+1", "HSE06": "+1", "DD-PBE0": "+1", "HISS": "+1", "HSE06, relaxed": "+1"}, "those_methods_agree_on_it": true, "note_on_the_runs": "A run of rough relaxations has up to four, with the time of all and the steps of the longest.", "run_times": ["rough r²SCAN relaxations of a search, in our DFT code, 38 runs (156 atoms): 63 to 1,726 s each on 4 vCPUs (AMD EPYC, AMD EPYC 9755, Intel Xeon).", "relaxations with a learned potential, and not DFT, 2 runs (156 atoms): 5 to 8 s each on one shared H100.", "r²SCAN relaxation and single point, in our DFT code, 4 runs (156 atoms): 206 to 639 s each on 8 vCPUs (AMD EPYC 9755, Intel Xeon).", "single points in HSE06, DD-PBE0, HISS, with the search for lower states, in our DFT code, 4 runs (156 atoms): 34 to 123 s each on one H100.", "HSE06 relaxation and single point, in our DFT code, 4 runs (156 atoms): 22 to 53 s each on one H100.", "r²SCAN force constants by finite differences, in our DFT code, 3 runs (156 atoms): 219 to 279 s each on 8 vCPUs (AMD EPYC 9755).", "the molecule O₂ in each method, in our DFT code (2 atoms): 82 s on one H200.", "the molecule H₂ in each method, in our DFT code (2 atoms): 61 s on one H200.", "single points in r²SCAN, HSE06, DD-PBE0, HISS, with the search for lower states, in our DFT code (156 atoms): 114 s on one H100.", "single points in HSE06, with the search for lower states, in our DFT code (156 atoms): 35 s on one H100."]}